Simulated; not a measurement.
{"series": "The ions of TiClₙ(OMe)2, in the gas", "what_changes": "the number of Cl ligands, n", "about": "These values are gathered from the members' own records, and the series may have further members that aren't given here. A pair of members is compared in the methods that have both. The methods disagree on it if two put it in opposite orders, each by more than any stated margin, and it's otherwise too close to tell if one is within that margin. Signs are counted likewise. A percentage is null where the mean size is within the margin. Agreement between methods doesn't show that they're right.", "quantities": [{"quantity": "the vertical ionisation energy, in eV", "methods_and_checks": ["Single points in PySCF, in a triple-zeta basis with diffuse functions (quadruple zeta for CCSD(T)), on ωB97X-D3(BJ) structures, with a shared spin–orbit shift and, unless the value is vertical, zero-point energy. A member may never have been made. The check that follows covers only the members that are marked as within it. On 24 measured vertical ionisation energies of transition metals' compounds (d⁰ and d¹⁰ halides and oxides, metallocenes and two carbonyls), ωB97M-V is off by a mean of 0.22 eV (2.3%), which passes the limit of 5% that was set beforehand, as do its trends."], "members": [{"member": "Ti(OMe)2", "ωB97M-V": 6.52, "PBE0-D3(BJ)": 6.55, "r²SCAN-D4": 6.54, "B2GP-PLYP-D3(BJ)": 6.5, "CCSD(T)": 6.58}, {"member": "TiCl(OMe)2", "note": "CCSD(T) is unsure, since its triples move it by 0.69 eV for this value.", "ωB97M-V": 7.82, "PBE0-D3(BJ)": 7.63, "r²SCAN-D4": 7.31, "B2GP-PLYP-D3(BJ)": 7.38, "CCSD(T)": 7.53}, {"member": "TiCl2(OMe)2", "ωB97M-V": 10.76, "PBE0-D3(BJ)": 10.31, "r²SCAN-D4": 9.96, "B2GP-PLYP-D3(BJ)": 10.79, "CCSD(T)": 10.8}], "agreement": {"margin": 0.05, "all methods": {"on_each_member's_sign": {"agree": 3, "disagree": 0}, "on_each_pair's_order": {"agree": 3, "disagree": 0}}, "PBE0-D3(BJ) against ωB97M-V": {"on_each_member's_sign": {"agree": 3, "disagree": 0}, "on_each_pair's_order": {"agree": 3, "disagree": 0}, "mean_difference": -0.203, "mean_absolute_difference_as_percent_of_the_mean_size": 2.7, "mean_absolute_difference_in_changes_between_members_as_percent_of_their_mean_size": 11.3}, "r²SCAN-D4 against ωB97M-V": {"on_each_member's_sign": {"agree": 3, "disagree": 0}, "on_each_pair's_order": {"agree": 3, "disagree": 0}, "mean_difference": -0.43, "mean_absolute_difference_as_percent_of_the_mean_size": 5.3, "mean_absolute_difference_in_changes_between_members_as_percent_of_their_mean_size": 19.3}, "B2GP-PLYP-D3(BJ) against ωB97M-V": {"on_each_member's_sign": {"agree": 3, "disagree": 0}, "on_each_pair's_order": {"agree": 3, "disagree": 0}, "mean_difference": -0.143, "mean_absolute_difference_as_percent_of_the_mean_size": 2.0, "mean_absolute_difference_in_changes_between_members_as_percent_of_their_mean_size": 11.1}, "CCSD(T) against ωB97M-V": {"on_each_member's_sign": {"agree": 3, "disagree": 0}, "on_each_pair's_order": {"agree": 3, "disagree": 0}, "mean_difference": -0.0633, "mean_absolute_difference_as_percent_of_the_mean_size": 1.6, "mean_absolute_difference_in_changes_between_members_as_percent_of_their_mean_size": 8.3}}}, {"quantity": "the adiabatic ionisation energy, in eV", "methods_and_checks": ["Single points in PySCF, in a triple-zeta basis with diffuse functions (quadruple zeta for CCSD(T)), on ωB97X-D3(BJ) structures, with a shared spin–orbit shift and, unless the value is vertical, zero-point energy. A member may never have been made. Each ion has the lowest form that any start reached. Other isomers weren't searched for, and may lie lower. The check that follows covers only the members that are marked as within it. On 23 measured adiabatic ionisation energies of transition metals' compounds (small oxides, carbonyls, Cp compounds and three monofluorides), ωB97M-V is off by a mean of 0.22 eV (2.9%), which passes the limit of 5% that was set beforehand, as do its trends."], "members": [{"member": "Ti(OMe)2", "ωB97M-V": 6.35, "PBE0-D3(BJ)": 6.38, "r²SCAN-D4": 6.33, "B2GP-PLYP-D3(BJ)": 6.34, "CCSD(T)": 6.37}, {"member": "TiCl(OMe)2", "ωB97M-V": 7.52, "PBE0-D3(BJ)": 7.36, "r²SCAN-D4": 7.09, "B2GP-PLYP-D3(BJ)": 7.16, "CCSD(T)": 7.27}, {"member": "TiCl2(OMe)2", "ωB97M-V": 9.98, "PBE0-D3(BJ)": 9.82, "r²SCAN-D4": 9.69, "B2GP-PLYP-D3(BJ)": 10.01, "CCSD(T)": 10.12}], "agreement": {"margin": 0.05, "all methods": {"on_each_member's_sign": {"agree": 3, "disagree": 0}, "on_each_pair's_order": {"agree": 3, "disagree": 0}}, "PBE0-D3(BJ) against ωB97M-V": {"on_each_member's_sign": {"agree": 3, "disagree": 0}, "on_each_pair's_order": {"agree": 3, "disagree": 0}, "mean_difference": -0.0967, "mean_absolute_difference_as_percent_of_the_mean_size": 1.5, "mean_absolute_difference_in_changes_between_members_as_percent_of_their_mean_size": 5.2}, "r²SCAN-D4 against ωB97M-V": {"on_each_member's_sign": {"agree": 3, "disagree": 0}, "on_each_pair's_order": {"agree": 3, "disagree": 0}, "mean_difference": -0.247, "mean_absolute_difference_as_percent_of_the_mean_size": 3.1, "mean_absolute_difference_in_changes_between_members_as_percent_of_their_mean_size": 11.3}, "B2GP-PLYP-D3(BJ) against ωB97M-V": {"on_each_member's_sign": {"agree": 3, "disagree": 0}, "on_each_pair's_order": {"agree": 3, "disagree": 0}, "mean_difference": -0.113, "mean_absolute_difference_as_percent_of_the_mean_size": 1.7, "mean_absolute_difference_in_changes_between_members_as_percent_of_their_mean_size": 10.7}, "CCSD(T) against ωB97M-V": {"on_each_member's_sign": {"agree": 3, "disagree": 0}, "on_each_pair's_order": {"agree": 3, "disagree": 0}, "mean_difference": -0.03, "mean_absolute_difference_as_percent_of_the_mean_size": 1.7, "mean_absolute_difference_in_changes_between_members_as_percent_of_their_mean_size": 10.7}}}, {"quantity": "the adiabatic electron affinity, in eV", "methods_and_checks": ["Single points in PySCF, in a triple-zeta basis with diffuse functions (quadruple zeta for CCSD(T)), on ωB97X-D3(BJ) structures, with a shared spin–orbit shift and, unless the value is vertical, zero-point energy. A member may never have been made. Each ion has the lowest form that any start reached. Other isomers weren't searched for, and may lie lower. The check that follows covers only the members that are marked as within it. On 36 measured adiabatic electron affinities of transition metals' compounds (mostly oxides and carbonyls, with only two halides), ωB97M-V is off by a mean of 0.20 eV (9.8%), which passes the limit of 12% that was set beforehand, as do its trends."], "members": [{"member": "Ti(OMe)2", "note": "In the reference determinant of B2GP-PLYP-D3(BJ), Ti(OMe)2⁻ is a mixture of spins (⟨S²⟩ is 1.08, against 0.75 for a pure doublet), which makes B2GP-PLYP-D3(BJ) less sure.", "ωB97M-V": 0.58, "PBE0-D3(BJ)": 0.39, "r²SCAN-D4": 0.34, "B2GP-PLYP-D3(BJ)": 0.39, "CCSD(T)": 0.57}, {"member": "TiCl(OMe)2", "note": "The methods disagree on the spin of TiCl(OMe)2⁻: in CCSD(T) the singlet, at the neutral's structure, is 0.08 eV below the relaxed triplet that is given, in electronic energy. The singlet of TiCl(OMe)2⁻ lies too close to its triplet to be sure of its spin.", "ωB97M-V": 0.62, "PBE0-D3(BJ)": 0.58, "r²SCAN-D4": 0.45, "B2GP-PLYP-D3(BJ)": 0.46}, {"member": "TiCl2(OMe)2", "note": "ωB97M-V is 0.36 eV from CCSD(T) for this value, so the main value is unsure.", "ωB97M-V": 1.83, "PBE0-D3(BJ)": 1.59, "r²SCAN-D4": 1.24, "B2GP-PLYP-D3(BJ)": 1.42, "CCSD(T)": 1.47}]}, {"quantity": "the peak of the total cross section for ionisation by electrons, in Å²", "methods_and_checks": ["The binary-encounter-Bethe (BEB) model, on PySCF's Hartree–Fock orbitals with its threshold moved to DFT's ionisation energy, or on G₀W₀'s levels from ωB97X-D3(BJ). Both have core potentials beyond Ne. On 1 measured peak cross section of a transition metal's compound, BEB on Hartree–Fock's levels is off by 0.30 Å² (2.0%), but that is too few to judge."], "members": [{"member": "Ti(OMe)2", "BEB on Hartree–Fock's levels": 12.5, "BEB on G₀W₀'s levels": 14.5}, {"member": "TiCl(OMe)2", "BEB on Hartree–Fock's levels": 14.8, "BEB on G₀W₀'s levels": 16.9}, {"member": "TiCl2(OMe)2", "BEB on Hartree–Fock's levels": 17.0, "BEB on G₀W₀'s levels": 19.8}], "agreement": {"BEB on G₀W₀'s levels against BEB on Hartree–Fock's levels": {"on_each_member's_sign": {"agree": 3, "disagree": 0}, "on_each_pair's_order": {"agree": 3, "disagree": 0}, "mean_difference": 2.3, "mean_absolute_difference_as_percent_of_the_mean_size": 15.6, "mean_absolute_difference_in_changes_between_members_as_percent_of_their_mean_size": 17.8}}}, {"quantity": "the mean static electronic polarisability, in Å³", "methods_and_checks": ["ωB97M-V without its VV10 term, in PySCF, with all electrons in x2c-TZVPPall and diffuse functions. The polarisability is the electronic part alone, from the dipole in small static fields. The check that follows covers only the members that are marked as within it. On 16 measured polarisabilities (of hydrides, halides, three metallocenes and OsO4), ωB97M-V is off by a mean of 0.31 Å³ (3.6%), which passes the limit of 6% that was set beforehand, as do its trends."], "members": [{"member": "Ti(OMe)2", "ωB97M-V": 13.1}, {"member": "TiCl(OMe)2", "ωB97M-V": 13.0}, {"member": "TiCl2(OMe)2", "ωB97M-V": 15.3}]}]}